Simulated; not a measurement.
{"formula": "Li2LaSbSe4", "space_group": "Imma", "property": "electric field gradients and quadrupole couplings", "method": {"name": "r²SCAN+rVV10", "program": "dft", "known_error": "In our tests on 74 crystals, 83 quadrupole couplings of various elements lay typically 10% from the measured ones, and within 25% four times in five, though small ones can be far off."}, "notes": ["The gradients are for atoms at rest. Vzz is the tensor's principal value of largest size. A coupling is the size of eQVzz/h, for the isotope's tabulated quadrupole moment Q (Stone, IAEA, INDC(NDS)-0833, 2021). A site's number counts its element's sites in the structure's order.", "Spin–orbit coupling is left out, which can move the gradients at and beside Sb. In our tests it moved some heavy elements' by next to nothing, and Bi's in Bi₂Se₃ by over half.", "The remaining notes are on the crystal's structure and ground state.", "The gap in r²SCAN+rVV10 is typically 20 to 30% too narrow, by our tests."], "structure": {"cell": {"a": 8.085, "b": 8.353, "c": 11.573}, "sites": [["Li", "4a", 0, 0, 0], ["Li", "4c", 0.25, 0.25, 0.25], ["La", "4b", 0, 0, 0.5], ["Sb", "4d", 0.25, 0.25, 0.75], ["Se", "8h", 0, 0.0016, 0.7581], ["Se", "8i", 0.2377, 0.25, 0.9994]], "relaxed_in": "r²SCAN+rVV10", "starting_structure": "a calculated one from the Alexandria database"}, "values": {"sites": {"Li1": {"Vzz_1e21_V_per_m2": 0.018, "asymmetry": 0.24, "isotope": "7Li", "quadrupole_coupling_size_MHz": 0.018, "highest_NQR_line_MHz": 0.009}, "Li2": {"Vzz_1e21_V_per_m2": 0.012, "asymmetry": 0.08, "isotope": "7Li", "quadrupole_coupling_size_MHz": 0.011, "highest_NQR_line_MHz": 0.006}, "La": {"Vzz_1e21_V_per_m2": 1.36, "asymmetry": 0.57, "isotope": "139La", "quadrupole_coupling_size_MHz": 6.75, "highest_NQR_line_MHz": 1.4}, "Sb": {"Vzz_1e21_V_per_m2": -1.24, "asymmetry": 0.37, "Vzz_axis": "at 79° to its shortest bond (to Se)", "isotope": "121Sb", "quadrupole_coupling_size_MHz": 16.3, "highest_NQR_line_MHz": 4.76}, "Se1": {"Vzz_1e21_V_per_m2": -18.7, "asymmetry": 0.18}, "Se2": {"Vzz_1e21_V_per_m2": 18.2, "asymmetry": 0.02}}}, "ground_state": {"method": "r²SCAN+rVV10", "program": "dft", "energy_above_hull_meV_per_atom": 40, "magnetic_order": "none"}, "notes_on_the_results": {"notes": ["By Löwdin's projections, Sb's p orbital along the axis of Vzz holds 0.79 electrons, and the two across it 0.78 each on average. These counts move charge from anions to cations, so they compare only between sites with like neighbours, and to about 0.03 electron. In our tests an imbalance of under 0.2 electron followed the gradient poorly."]}, "run_times": {"this_property": ["r²SCAN+rVV10 single point with electric field gradients (16 atoms, 5×5×5 k-mesh): 29 s on 16 vCPUs (Intel Xeon).", "r²SCAN+rVV10 single point (16 atoms, 5×5×5 k-mesh): 27 s on 16 vCPUs (Intel Xeon).", "Together these used 15 vCPU-minutes."]}}